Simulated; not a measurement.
{"formula": "Ba2Pt4CuIn3", "space_group": "P-4m2", "property": "relaxed structure and formation energy", "method": {"name": "r²SCAN", "program": "our DFT code", "known_error": "On alloys and other crystals with few anions or none in our tests, it missed measured formation enthalpies by 0.05 eV per atom and volumes by 1.5% on average. Its competing phases and elements may have used any of our builds. Put on one zero, their energies agreed within 0.13 meV per atom in nine of ten, but about one magnetic run in fifty ended in another state."}, "notes": ["A learned potential took the relaxation's first steps, and DFT finished it. No distortion of lower symmetry was looked for, except any that an order of spins or orbitals brings, so the crystal may be unstable against one.", "The values with spin–orbit coupling rest on a further run, with no atom moved. All the others leave it out. In our tests on six compounds, our DFT code and VASP differed by 0.01 eV per atom on average in the coupling's effect on the formation energy.", "The hull is built from a list of measured and predicted phases of these elements, in the same method. Most of those were relaxed by a learned potential and then loosely by DFT, which in a few left the potential's cell as it was.", "In our tests the cohesive energies of 22 transition metals missed by 0.4 eV per atom on average, and a compound carries its elements' errors in proportion.", "The states at the Fermi level are averaged over about 0.1 eV.", "A label such as Pt1 counts that element's sites, in the structure's order.", "The formation energy is relative to bcc Ba, fcc Pt, fcc Cu and tetragonal In.", "Our list of phases has no other structure of this formula, so none was compared."], "values": {"formation_energy_eV_per_atom": -0.66, "energy_above_hull_meV_per_atom": 69, "cohesive_energy_eV_per_atom": 4.45, "band_gap_eV": 0.0, "states_at_fermi_level_per_eV_per_atom": 0.48, "unenhanced_sommerfeld_coefficient_mJ_per_K2_per_mol_of_atoms": 1.12, "density_g_per_cm3": 10.36, "volume_Å3_per_atom": 23.45, "magnetic_order": "none", "formation_energy_with_spin_orbit_eV_per_atom": -0.625, "band_gap_with_spin_orbit_eV": 0.0, "states_at_fermi_level_with_spin_orbit_per_eV_per_atom": 0.5, "dimensions_of_bonding": 3, "is_polar": false, "nearest_neighbours_Å": {"Pt–Cu": 2.69, "Pt–In": 2.69, "Ba–Cu": 3.55}, "neighbours": {"Ba": "2 Cu at 3.55 Å, 6 In (2 at 3.55 and 4 at 3.58 Å) and 8 Pt (4 at 3.56 and 4 at 3.58 Å)", "Pt1 and Pt2": "4 In at 2.69 Å, 4 Pt at 3.32 Å and 4 Ba at 3.56 Å", "Pt3": "2 Cu at 2.69 Å, 3 In (2 at 2.69 and 1 at 2.70 Å) and 4 Ba at 3.58 Å", "Cu": "4 Pt at 2.69 Å, 4 In at 3.32 Å and 4 Ba at 3.55 Å", "In1": "4 Pt at 2.69 Å, 4 Cu at 3.32 Å and 4 Ba at 3.55 Å", "In2": "5 Pt (4 at 2.69 and 1 at 2.70 Å) and 4 Ba at 3.58 Å"}, "lowest_mixture_of_other_formulas": [{"formula": "Ba4Pt9In13", "space_group": "P-6m2", "share_of_atoms": 0.351, "formation_energy_eV_per_atom": -0.765, "structure_is_by_analogy": true}, {"formula": "Ba3Pt4In4", "space_group": "Immm", "share_of_atoms": 0.342, "formation_energy_eV_per_atom": -0.833, "structure_is_from": "OQMD"}, {"formula": "BaPt3Cu2", "space_group": "P6/mmm", "share_of_atoms": 0.3, "formation_energy_eV_per_atom": -0.564, "structure_is_from": "Alexandria"}, {"formula": "Ba2Pt3", "space_group": "Cmce", "share_of_atoms": 0.007, "formation_energy_eV_per_atom": -0.903, "structure_is_from": "OQMD"}], "energy_above_that_mixture_meV_per_atom": 69}, "structure": {"cell": {"a": 4.688, "c": 10.671}, "sites": [["Ba", "2g", 0, 0.5, 0.2505], ["Pt", "1a", 0, 0, 0], ["Pt", "1b", 0.5, 0.5, 0], ["Pt", "2g", 0, 0.5, 0.6237], ["Cu", "1c", 0.5, 0.5, 0.5], ["In", "1d", 0, 0, 0.5], ["In", "2g", 0, 0.5, 0.8763]], "relaxed_in": "r²SCAN", "before_relaxation": {"source": "a calculated one from the Alexandria database", "space_group": "P-4m2", "cell": {"a": 4.79, "c": 10.574}, "sites": [["Ba", "2g", 0, 0.5, 0.2502], ["Pt", "1a", 0, 0, 0], ["Pt", "1b", 0.5, 0.5, 0], ["Pt", "2g", 0, 0.5, 0.6207], ["Cu", "1c", 0.5, 0.5, 0.5], ["In", "1d", 0, 0, 0.5], ["In", "2g", 0, 0.5, 0.877]]}}, "notes_on_the_results": {"notes": ["No lower state came from starting with parallel or opposed spins."]}, "run_times": {"relaxation_and_ground_state": ["The learned potential PET-MAD, first guess at the structure, which DFT may not use (10 atoms): 14 s on 4 vCPUs (Intel Xeon).", "Our DFT code, r²SCAN single point, 11 runs: from 14 s (10 atoms, 128 k-points, light settings) to 49 s (20 atoms, 64 k-points, spin-polarised, light settings) on 4 vCPUs, summing to 4.8 min.", "Our DFT code, r²SCAN single point (20 atoms, 64 k-points, spin-polarised, light settings): 69 s on 16 vCPUs (Intel Xeon).", "Our DFT code, r²SCAN relaxation (10 atoms, 192 k-points, 6 steps): 18 s on 16 vCPUs (Intel Xeon).", "Our DFT code, r²SCAN single point with band energies (10 atoms, 196 k-points, bands at 111 k-points): 16 s on 16 vCPUs (AMD EPYC).", "Our DFT code, r²SCAN single point with density of states (10 atoms, 72 k-points, 576-point k-mesh for the density of states): 62 s on 4 vCPUs (Intel Xeon).", "Our DFT code, r²SCAN+SOC single point with density of states (10 atoms, 72 k-points, 576-point k-mesh for the density of states): 39 s on 16 vCPUs (AMD EPYC).", "Together these used 62 vCPU-minutes."]}}